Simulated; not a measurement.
{"formula": "AgAlSi2O6", "space_group": "C2/c", "property": "large polarons", "method": {"name": "r²SCAN, by Fröhlich's model and Feynman's solution of it, from the band masses, the Born charges and the vibrations at Γ", "program": "dft", "known_error": "In our tests on six simple semiconductors and halides, the electrons' coupling lay within 20% of the value that follows from measurements in five (listed by Devreese, arXiv:cond-mat/0004497) and was half of it in CuCl (whose measured phonon we took from memory), and holes, edges of d or f bands and compounds of Pb, Bi or Po weren't tested."}, "notes": ["Masses are in electron masses, at the polar phonons' energy from each band edge, and α is the Fröhlich coupling. The model leaves out short-range forces, which can trap a carrier whatever its α.", "Here k is in the reciprocal vectors of the cell that is given.", "The remaining notes are on the crystal's structure and ground state.", "r²SCAN puts Cu's and Ag's filled d levels too high, so such a compound's gap is typically 0.8 to 1.5 eV too narrow, and can close."], "caution": "Some of these results are doubtful; see the notes after them.", "values": {"electron_frohlich_coupling": 2.83, "electron_polaron_binding_meV": 164, "electron_polaron_mass_m_e": 1.1, "hole_frohlich_coupling": 6.27, "hole_polaron_binding_meV": null, "hole_polaron_mass_m_e": null, "mean_longitudinal_polar_phonon_meV": 56}, "structure": {"cell": {"a": 9.943, "b": 10.891, "c": 5.254, "beta": 113.27}, "sites": [["Ag", "4e", 0, 0.093, 0.25], ["Al", "4e", 0, 0.7737, 0.25], ["Si", "8f", 0.2013, 0.4184, 0.1791], ["O", "8f", 0.0925, 0.3061, 0.0517], ["O", "8f", 0.1272, 0.125, 0.7018], ["O", "8f", 0.1775, 0.4773, 0.4426]], "relaxed_in": "r²SCAN", "starting_structure": "a calculated one from the Alexandria database"}, "ground_state": {"method": "r²SCAN", "program": "dft", "energy_above_hull_meV_per_atom": 45, "magnetic_order": "none"}, "notes_on_the_results": {"notes": ["ε∞ is 2.73 and ε₀ is 6.27, and 1/ε∞ − 1/ε₀, as a mean over directions, is 0.204. The longitudinal polar modes that screen most lie between 9 and 147 meV. One mean stands for them only roughly.", "Electrons, at Γ: the conductivity mass is 0.61, and α uses ⟨√m⟩² = 0.61. Summed over the polar modes, α is 2.83, and with a mean phonon of 56 meV the length √(ħ/2mω) is 10.6 Å. The polaron is bound by 164 meV, and its mass is 1.1.", "Holes, at the zone-boundary point k = (0, 1, 0): the conductivity mass is 2.7, and α uses ⟨√m⟩² = 2.9. Summed over the polar modes, α is 6.27, and with a mean phonon of 55 meV the length √(ħ/2mω) is 4.9 Å. The polaron is bound by 389 meV, and its mass is 25. The polaron's binding and mass count as no value, since so strongly coupled a carrier may well trap itself and hop, which a large polaron's model doesn't describe."]}, "run_times": {"this_property": ["r²SCAN DFPT Γ-point phonons, permittivity and Born charges with their ground state (20 atoms, 36 k-points, further k-points of its own for the field's response): 57 s on 16 vCPUs (Intel Xeon).", "r²SCAN single point with band energies, 2 runs (20 atoms, 36 k-points, bands at 105 k-points): 12 to 20 s each on 16 vCPUs (Intel Xeon).", "Together these used 24 vCPU-minutes."]}}